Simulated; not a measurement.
{"formula": "Tl2VBr5", "space_group": "Cmcm", "property": "electric field gradients and quadrupole couplings", "method": {"name": "r²SCAN+U+rVV10 (U = 1 eV on V)", "program": "dft", "known_error": "In our tests on 74 crystals, none a known magnet or with a U, 83 quadrupole couplings lay typically 10% from the measured ones, but small ones can be far off, and in four salts with nearly degenerate d orbitals Fe's Mössbauer splittings were mostly 1.6 to 3 times too large."}, "notes": ["The gradients are for atoms at rest. Vzz is the tensor's principal value of largest size. A coupling is the size of eQVzz/h, for the isotope's tabulated quadrupole moment Q (Stone, IAEA, INDC(NDS)-0833, 2021). A site's number counts its element's sites in the structure's order.", "Spin–orbit coupling is left out, which can move the gradients at and beside Tl. In our tests it moved some heavy elements' by next to nothing, and Bi's in Bi₂Se₃ by over half.", "We haven't compared a gradient at Tl with measurement, so the known error doesn't cover it.", "The gradients are those of the magnetic state, whose order, uneven filling of the orbitals or slight distortion can give a site a gradient or an asymmetry that the structure's symmetry forbids. Where it makes a site's atoms differ, the largest is given. An NQR line leaves out the hyperfine field of that order, which would split it.", "The remaining notes are on the crystal's structure and ground state.", "In our tests on five chlorides and bromides, the gap in r²SCAN with a U was up to 1.5 eV too narrow.", "r²SCAN+U+rVV10 can choose the wrong magnetic order, or give one to a crystal that really has none."], "caution": "The crystal's structure or ground state is in some doubt; see the notes after the results.", "values": {"sites": {"Tl": {"Vzz_1e21_V_per_m2": 5.82, "asymmetry": 0.33}, "V": {"Vzz_1e21_V_per_m2": -5.85, "asymmetry": 0.35, "isotope": "51V", "quadrupole_coupling_size_MHz": 7.35, "highest_NQR_line_MHz": 1.56}, "Br1": {"Vzz_1e21_V_per_m2": 22.8, "asymmetry": 0.07, "Vzz_axis": "along c", "isotope": "79Br", "quadrupole_coupling_size_MHz": 170, "highest_NQR_line_MHz": 85.3}, "Br2": {"Vzz_1e21_V_per_m2": 13.8, "asymmetry": 0.41, "Vzz_axis": "along a (towards a neighbouring V)", "isotope": "79Br", "quadrupole_coupling_size_MHz": 103, "highest_NQR_line_MHz": 52.7}, "Br3": {"Vzz_1e21_V_per_m2": 16.9, "asymmetry": 0.62, "Vzz_axis": "towards a neighbouring V", "isotope": "79Br", "quadrupole_coupling_size_MHz": 126, "highest_NQR_line_MHz": 66.8}}}, "structure": {"cell": {"a": 11.432, "b": 8.936, "c": 10.033}, "sites": [["Tl", "8g", 0.2294, 0.247, 0.25], ["V", "4a", 0, 0, 0], ["Br", "4c", 0, 0.9144, 0.25], ["Br", "8e", 0.2225, 0, 0], ["Br", "8f", 0, 0.2739, 0.055]], "relaxed_in": "r²SCAN+U+rVV10 (U = 1 eV on V)", "starting_structure": "a calculated one, made by putting other elements into a structure from the Materials Project or the Crystallography Open Database and relaxing it with the learned potential PET-OMat"}, "ground_state": {"method": "r²SCAN+U+rVV10", "program": "dft", "energy_above_hull_meV_per_atom": 27, "magnetic_order": "antiferromagnetic"}, "notes_on_the_results": {"notes": ["By Löwdin's projections, Br1's p orbital along the axis of Vzz holds 1.69 electrons, and the two across it 1.86 each on average; Br2's p orbital along the axis of Vzz holds 1.72 electrons, and the two across it 1.81 each on average; Br3's p orbital along the axis of Vzz holds 1.72 electrons, and the two across it 1.84 each on average. These counts move charge from anions to cations, so they compare only between sites with like neighbours, and to about 0.03 electron. In our tests an imbalance of under 0.2 electron followed the gradient poorly.", "The remaining notes are on the crystal's structure and ground state.", "The electrons with a U may settle in several states, and this is the lowest that a search found in this cell."]}, "run_times": {"this_property": ["r²SCAN+U+rVV10 single point with electric field gradients (32 atoms, 48 k-points, spin-polarised): 2.2 min on 16 vCPUs (Intel Xeon).", "r²SCAN+U+rVV10 single point (32 atoms, 48 k-points, spin-polarised): 2.5 min on 16 vCPUs (Intel Xeon).", "Together these used 74 vCPU-minutes."]}}